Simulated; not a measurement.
{"formula": "Rb4Sm3BiS8", "space_group": "R-3m", "property": "relaxed structure and formation energy", "method": {"name": "r²SCAN+rVV10", "program": "our DFT code"}, "notes": ["A learned potential took the relaxation's first steps, and DFT finished it. No distortion of lower symmetry was looked for, except any that an order of spins or orbitals brings, so the crystal may be unstable against one.", "The hull is built from a list of measured and predicted phases of these elements, in the same method. Most of those were relaxed by a learned potential and then loosely by DFT, which in a few left the potential's cell as it was.", "A label such as Rb1 counts that element's sites, in the structure's order.", "Our list of phases has no other structure of this formula, so none was compared.", "Sm is calculated as trivalent, with its 4f electrons held in the core, so their moment and levels are left out. Its PAW file is pslibrary's, regenerated with an added f projector that was set by agreement with VASP.", "Holding 4f in the core leaves false steps in formation energy from one lanthanide to the next. The energy above the hull mostly cancels these steps. A frozen 4f shell overstates the lanthanides' contraction. In our r²SCAN tests against measured cells, insulators' volumes were typically 2% too large with Pr or Nd and 1 to 2% too small with Dy to Tm, against 0.5% too large with Y, La or Lu. Sm's empty 4f level may really lie below the conduction band, and narrow the gap.", "Without spin–orbit coupling, the gap in r²SCAN+rVV10 of a compound of Pb, Bi or Po can be far wider than the real one, as it is in PbTe and Bi₂Te₃."], "caution": "Some of these results are doubtful; see the notes after them.", "values": {"formation_energy_eV_per_atom": -1.852, "energy_above_hull_meV_per_atom": 0, "band_gap_eV": 2.61, "density_g_per_cm3": 4.63, "volume_Å3_per_atom": 28.21, "magnetic_order_without_4f_moments": "none", "dimensions_of_bonding": 3, "is_polar": false, "nearest_neighbours_Å": {"Sm–S": 2.82, "Bi–S": 2.84, "Rb–S": 3.3}, "neighbours": {"Rb1": "6 S at 3.30 Å [RbS₆ octahedron, angles 77 to 103°]", "Rb2": "6 S at 3.32 Å [RbS₆ octahedron, angles 77 to 103°]", "Sm": "6 S at 2.82 Å [SmS₆ octahedron, angles 86 to 94°]", "Bi": "6 S at 2.84 Å [BiS₆ octahedron, angles 86 to 94°]", "S1": "3 Sm at 2.82 Å and 3 Rb at 3.32 Å", "S2": "2 Sm at 2.82 Å, 1 Bi at 2.84 Å and 3 Rb (1 at 3.30 and 2 at 3.32 Å)"}, "lowest_mixture_of_other_formulas": [{"formula": "RbSmS2", "space_group": "R-3m", "share_of_atoms": 0.75, "formation_energy_eV_per_atom": -2.156, "structure_is_from": "the Materials Project"}, {"formula": "RbBiS2", "space_group": "R-3m", "share_of_atoms": 0.25, "formation_energy_eV_per_atom": -0.934, "structure_is_from": "the Materials Project"}], "energy_above_that_mixture_meV_per_atom": -2}, "structure": {"cell": {"a": 8.272, "c": 22.853}, "sites": [["Rb", "3a", 0, 0, 0], ["Rb", "9e", 0.5, 0, 0], ["Sm", "9d", 0.5, 0, 0.5], ["Bi", "3b", 0, 0, 0.5], ["S", "6c", 0, 0, 0.2325], ["S", "18h", 0.1655, 0.8345, 0.1003]], "relaxed_in": "r²SCAN+rVV10", "before_relaxation": {"source": "a calculated one from the Alexandria database", "space_group": "R-3m", "cell": {"a": 8.362, "c": 23.098}, "sites": [["Rb", "3a", 0, 0, 0], ["Rb", "9e", 0.5, 0, 0], ["Sm", "9d", 0.5, 0, 0.5], ["Bi", "3b", 0, 0, 0.5], ["S", "6c", 0, 0, 0.2317], ["S", "18h", 0.1654, 0.8346, 0.101]]}}, "notes_on_the_results": {"notes": ["Through its 6 S, Sm shares edges with 4 Sm and 2 Bi. Through its 6 S, Bi shares edges with 6 Sm. That count leaves out Rb.", "The formation energy is relative to bcc Rb, rhombohedral Sm, rhombohedral Bi and orthorhombic S₈.", "No moments survive from a start with parallel spins.", "Whether the band gap is direct is left open, since the calculated cell is nearly 4 copies of a smaller one, whose bands it folds together.", "A further run with spin–orbit coupling gave no result, since in it the electrons did not reach self-consistency."], "on_the_method": {"known_error": "On compounds with a large volume per atom in our tests, it missed measured formation enthalpies by 0.06 eV per atom and volumes by 1.7% on average. Its competing phases and elements may have used any of our builds. Put on one zero, their energies agreed within 0.13 meV per atom in nine of ten, but about one magnetic run in fifty ended in another state."}}, "run_times": {"relaxation_and_ground_state": ["The learned potential PET-OMat, first guess at the structure, which DFT may not use (16 atoms): 7 s on 4 vCPUs (AMD EPYC).", "Our DFT code, r²SCAN+rVV10 single point, 2 runs (16 atoms): 18 s (25 k-points, spin-polarised) and 23 s (108 k-points) on 4 vCPUs (Intel Xeon).", "Our DFT code, r²SCAN+rVV10 relaxation (16 atoms, 25 k-points, 5 steps): 5 s on 16 vCPUs (AMD EPYC).", "Our DFT code, r²SCAN+rVV10 single point with band energies, 2 runs (16 atoms, 25 k-points): 4 s (bands at 24 k-points) and 14 s (bands at 36 k-points) on 16 vCPUs.", "Our DFT code, r²SCAN+rVV10 single point with band energies (16 atoms, 25 k-points, bands at 15 k-points): 17 s on 4 vCPUs (Intel Xeon)."]}}